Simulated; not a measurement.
{"series": "recombinative desorption, as the site's atoms change (reaction: I* + H* → HI(g); crystal: Ge; face: (001)-2×1; cover of the other sites: H; site: neighbouring atoms of two dimers in one row)", "what_changes": "the site's atoms", "about": "These values are gathered from the members' own records, and the series may have further members that aren't given here. A pair of members is compared in the methods that have both. The methods disagree on it if two put it in opposite orders, each by more than any stated margin, and it's otherwise too close to tell if one is within that margin. Signs are counted likewise. A percentage is null where the mean size is within the margin. Agreement between methods doesn't show that they're right.", "quantities": [{"quantity": "the largest rise on the whole way from the reactants to the products, any desorption included, in eV", "methods_and_checks": ["Plane-wave PAW DFT on slabs in the DFT code, with no zero-point terms. A learned potential proposed the structures, r²SCAN+rVV10 converged them, and any other method is a single point on those. This sort of step missed our check against measurements. Against 6 measured barriers to the desorption of H₂ from Si, Ge and diamond, and of HCl and HBr from Ge, with zero-point terms added and the lowest of our mechanisms for each, r²SCAN+rVV10 was off by 0.33 eV on average (15% of their mean size), and too high in 4. On the same structures the error was 0.34 eV (15%) in HSE06-D3(BJ), 0.43 eV (19%) in rev-vdW-DF2, 0.49 eV (21%) in RPBE. Of 8 differences over 0.3 eV between those cases, r²SCAN+rVV10 had the right sign in 8, and was off by 0.63 eV (39%) on average. Most of the references rest on desorption peaks with an assumed prefactor, and are uncertain by about 15%. The largest misses, on diamond, are each for one mechanism. RPBE has no dispersion term, so can put a state that dispersion binds, as it does a large adsorbed molecule, far too high. The methods' agreement is therefore also counted without it. A value “on a cluster” is a hybrid's on the slab, corrected to the named method on a cluster that is cut from it, and so isn't independent of that hybrid's."], "members": [{"member": "at neighbouring atoms of two dimers in one row (Ge–I and Ge–H)", "note": "No saddle was found.", "r²SCAN+rVV10": 2.68, "HSE06-D3(BJ)": 2.78, "rev-vdW-DF2": 2.22, "RPBE": 1.89, "ωB97M-V on a cluster": 2.81}, {"member": "at neighbouring atoms of two dimers in one row (Ge–I and Sn–H)", "note": "No saddle was found.", "r²SCAN+rVV10": 2.26, "HSE06-D3(BJ)": 2.37, "rev-vdW-DF2": 1.82, "RPBE": 1.47, "ωB97M-V on a cluster": 2.42}], "agreement": {"margin": 0.03, "all methods but RPBE and ωB97M-V on a cluster": {"on_each_member's_sign": {"agree": 2, "disagree": 0}, "on_each_pair's_order": {"agree": 1, "disagree": 0}}, "all methods": {"on_each_member's_sign": {"agree": 2, "disagree": 0}, "on_each_pair's_order": {"agree": 1, "disagree": 0}}, "HSE06-D3(BJ) against r²SCAN+rVV10": {"on_each_member's_sign": {"agree": 2, "disagree": 0}, "on_each_pair's_order": {"agree": 1, "disagree": 0}, "mean_difference": 0.105, "mean_absolute_difference_as_percent_of_the_mean_size": 4.3, "mean_absolute_difference_in_changes_between_members_as_percent_of_their_mean_size": 2.4}, "rev-vdW-DF2 against r²SCAN+rVV10": {"on_each_member's_sign": {"agree": 2, "disagree": 0}, "on_each_pair's_order": {"agree": 1, "disagree": 0}, "mean_difference": -0.45, "mean_absolute_difference_as_percent_of_the_mean_size": 18.2, "mean_absolute_difference_in_changes_between_members_as_percent_of_their_mean_size": 4.8}, "RPBE against r²SCAN+rVV10": {"on_each_member's_sign": {"agree": 2, "disagree": 0}, "on_each_pair's_order": {"agree": 1, "disagree": 0}, "mean_difference": -0.79, "mean_absolute_difference_as_percent_of_the_mean_size": 32.0, "mean_absolute_difference_in_changes_between_members_as_percent_of_their_mean_size": 0.0}, "ωB97M-V on a cluster against r²SCAN+rVV10": {"on_each_member's_sign": {"agree": 2, "disagree": 0}, "on_each_pair's_order": {"agree": 1, "disagree": 0}, "mean_difference": 0.145, "mean_absolute_difference_as_percent_of_the_mean_size": 5.9, "mean_absolute_difference_in_changes_between_members_as_percent_of_their_mean_size": 7.1}}}, {"quantity": "the reaction energy, in eV", "methods_and_checks": ["Plane-wave PAW DFT on slabs in the DFT code, with no zero-point terms. A learned potential proposed the structures, r²SCAN+rVV10 converged them, and any other method is a single point on those. This sort of step missed our check against measurements. Against 6 measured barriers to the desorption of H₂ from Si, Ge and diamond, and of HCl and HBr from Ge, with zero-point terms added and the lowest of our mechanisms for each, r²SCAN+rVV10 was off by 0.33 eV on average (15% of their mean size), and too high in 4. On the same structures the error was 0.34 eV (15%) in HSE06-D3(BJ), 0.43 eV (19%) in rev-vdW-DF2, 0.49 eV (21%) in RPBE. Of 8 differences over 0.3 eV between those cases, r²SCAN+rVV10 had the right sign in 8, and was off by 0.63 eV (39%) on average. Most of the references rest on desorption peaks with an assumed prefactor, and are uncertain by about 15%. The largest misses, on diamond, are each for one mechanism. RPBE has no dispersion term, so can put a state that dispersion binds, as it does a large adsorbed molecule, far too high. The methods' agreement is therefore also counted without it. A value “on a cluster” is a hybrid's on the slab, corrected to the named method on a cluster that is cut from it, and so isn't independent of that hybrid's."], "members": [{"member": "at neighbouring atoms of two dimers in one row (Ge–I and Ge–H)", "r²SCAN+rVV10": 2.68, "HSE06-D3(BJ)": 2.78, "rev-vdW-DF2": 2.22, "RPBE": 1.89, "ωB97M-V on a cluster": 2.81}, {"member": "at neighbouring atoms of two dimers in one row (Ge–I and Sn–H)", "r²SCAN+rVV10": 2.26, "HSE06-D3(BJ)": 2.37, "rev-vdW-DF2": 1.82, "RPBE": 1.47, "ωB97M-V on a cluster": 2.42}], "agreement": {"margin": 0.03, "all methods but RPBE and ωB97M-V on a cluster": {"on_each_member's_sign": {"agree": 2, "disagree": 0}, "on_each_pair's_order": {"agree": 1, "disagree": 0}}, "all methods": {"on_each_member's_sign": {"agree": 2, "disagree": 0}, "on_each_pair's_order": {"agree": 1, "disagree": 0}}, "HSE06-D3(BJ) against r²SCAN+rVV10": {"on_each_member's_sign": {"agree": 2, "disagree": 0}, "on_each_pair's_order": {"agree": 1, "disagree": 0}, "mean_difference": 0.105, "mean_absolute_difference_as_percent_of_the_mean_size": 4.3, "mean_absolute_difference_in_changes_between_members_as_percent_of_their_mean_size": 2.4}, "rev-vdW-DF2 against r²SCAN+rVV10": {"on_each_member's_sign": {"agree": 2, "disagree": 0}, "on_each_pair's_order": {"agree": 1, "disagree": 0}, "mean_difference": -0.45, "mean_absolute_difference_as_percent_of_the_mean_size": 18.2, "mean_absolute_difference_in_changes_between_members_as_percent_of_their_mean_size": 4.8}, "RPBE against r²SCAN+rVV10": {"on_each_member's_sign": {"agree": 2, "disagree": 0}, "on_each_pair's_order": {"agree": 1, "disagree": 0}, "mean_difference": -0.79, "mean_absolute_difference_as_percent_of_the_mean_size": 32.0, "mean_absolute_difference_in_changes_between_members_as_percent_of_their_mean_size": 0.0}, "ωB97M-V on a cluster against r²SCAN+rVV10": {"on_each_member's_sign": {"agree": 2, "disagree": 0}, "on_each_pair's_order": {"agree": 1, "disagree": 0}, "mean_difference": 0.145, "mean_absolute_difference_as_percent_of_the_mean_size": 5.9, "mean_absolute_difference_in_changes_between_members_as_percent_of_their_mean_size": 7.1}}}]}